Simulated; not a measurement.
{"formula": "Na3Y2MnSe6", "space_group": "C2/m", "property": "band gap", "method": {"name": "HSE06, without phonons or spin–orbit coupling", "program": "dft", "known_error": "In our tests on eight chalcogenides of divalent manganese, HSE06 missed the measured gap by 0.3 eV on average, and was about 1 eV too narrow in the one oxide."}, "notes": ["The least direct gap is taken within one spin.", "HSE06's band edges were sought on its k-mesh, at points where the ground state's bands lie at or near their edges, and where its own levels pointed to a narrower gap. So a place that symmetry doesn't fix is usually taken from those bands, and is only rough.", "HSE06 can hold up moments and open a false gap in a compound that is really a metal, as many with one d electron or a mixed valence are.", "Coordinates of k are in the reciprocal axes of the conventional cell.", "The remaining notes are on the crystal's structure and ground state.", "Without a U, r²SCAN can turn an insulating sulfide or selenide with moments into a metal, as r²SCAN did GaV₄S₈ in our tests, though most such metals had no gap in HSE06 either.", "r²SCAN can give a metal moments that are too large, or that the real one lacks, and can choose the wrong order."], "values": {"band_gap_eV": 0.19, "gap_type": "indirect", "valence_top_at": "zone-boundary point k = (0, 1, 0)", "conduction_bottom_at": "near k = (0.33, 0, −0.21)", "least_direct_gap_eV": 0.39, "least_direct_gap_at": "zone-boundary point k = (0, 1, 0)"}, "structure": {"cell": {"a": 6.941, "b": 12.164, "c": 7.277, "beta": 108.19}, "sites": [["Na", "2a", 0, 0, 0], ["Na", "4g", 0, 0.331, 0], ["Y", "4h", 0, 0.1688, 0.5], ["Mn", "2d", 0, 0.5, 0.5], ["Se", "4i", 0.2682, 0, 0.7144], ["Se", "8j", 0.2374, 0.3412, 0.7293]], "relaxed_in": "r²SCAN", "starting_structure": "a calculated one from the Alexandria database"}, "ground_state": {"method": "r²SCAN", "program": "dft", "energy_above_hull_meV_per_atom": 41, "band_gap_eV": 0.0, "magnetic_order": "ferromagnetic"}, "notes_on_the_results": {"notes": ["Both edges belong to the majority spin.", "The remaining notes are on the crystal's structure and ground state.", "The ground state's Fermi level lies about 0.3 eV below a gap of about 1.3 eV, with 1 hole between them for every 12 atoms."]}, "run_times": {"this_property": ["HSE06 single point with band energies, 2 runs (12 atoms, 4×4×4 k-mesh, spin-polarised): 93 s (bands at 5 k-points) and 6.8 min (bands at 4 k-points) on 16 vCPUs (Intel Xeon).", "HSE06 single point with band energies (12 atoms, 4×4×4 k-mesh, bands at 4 k-points, spin-polarised): 56 s on 32 vCPUs (Intel Xeon).", "PBEsol+U single point, 2 runs (12 atoms, 12 k-points, spin-polarised): 6 to 15 s each on 4 vCPUs (Intel Xeon).", "PBEsol+U search for the lowest filling of the orbitals (12 atoms, 12 k-points, spin-polarised, light settings): 10 s on 4 vCPUs (Intel Xeon).", "Together these used 2.8 vCPU-hours."]}}